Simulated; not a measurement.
{"material": "amorphous SiO₂/largely crystalline HfO₂ with an oxide layer of 50% Ra and 50% Th", "family": "dipole layers between amorphous silica and largely crystalline hafnia", "design": {"dopant": "Ra", "codopant": "Th", "share": 50}, "added_cations_1e14_per_cm2": {"Ra": 3.63, "Th": 3.63}, "method": "Learned potentials made this structure. NEP89 quenched the two films, and PET-MAD relaxed them, and then, with every mass set to 25 u, melted the middle of the stack at 5000 K, held it at 3200 K for 4.5 ps, cooled it to 1400 K in 9 ps and then to 100 K, and relaxed it. r²SCAN at 500 eV (PAW, Γ point, dipole correction) then relaxed it for up to 12 steps, towards 0.12 eV/Å. Atoms tagged 0 stayed where the potentials put them, and those tagged 2 moved as one body. The undoped stacks' and crystalline oxides' values were calculated beforehand in the DFT code, with the same PAW files. A threshold shift is the vacuum step of a blank, which is the same stack with a layer of HfO₂, less this stack's.", "check_against_measurements": "This method missed its check: for six elements, differences between mean shifts were 0.32 V off, where 0.25 was allowed and predicting no change gives 0.44. That supports a large change's direction, and not its size. The other quantities are unchecked. No measured shift was compared for Ra. No measured shift was compared for Th.", "limits": "There is no silicon channel, gate metal or fixed charge, and the layer was put at the interface by hand. The potentials have no explicit long-range electrostatics. PET-MAD's energies favour large dipoles more than r²SCAN's do, so it probably exaggerates differences between layers. The slab's free faces can set its gap. The melt's height is fixed by an assumed volume for each oxide, which the added thickness mostly repeats.", "note": "This is one small glass. Its step scatters from glass to glass by 0.6 to 1.2 V, depending on the layer, so only the mean of many is a prediction. A state's shares are as the DFT code divides it among the atoms, and another division would give other shares.", "zero_of_the_shifts": "The blank only adds HfO₂ to HfO₂, which should shift nothing, yet its vacuum step lies 0.26 ± 0.05 V from that of the stack with no layer, for an unknown cause. So the zero of these shifts is unsure by about that much, and those from the blank were mostly more negative than the measured ones.", "threshold_shift_of_all_cells_V": {"mean": -0.759, "standard_error": 0.076, "cells": 128, "mean_from_the_stack_with_no_layer": -0.494}, "r2SCAN": {"vacuum_step_hafnia_less_silica_eV": -0.228, "slab_gap_eV": 3.759, "highest_filled_state_shares": {"O": 0.95, "Si": 0.0, "Hf": 0.05, "Th": 0.0, "Ra": 0.0}, "lowest_empty_state_shares": {"O": 0.62, "Si": 0.04, "Hf": 0.09, "Th": 0.15, "Ra": 0.1}, "threshold_shift_V": -1.63, "largest_force_left_eV_per_angstrom": 0.109, "dopants": {"Ra": {"effective_coordination_number": 6.64, "oxygen_bond_angstrom": 2.882, "share_of_its_oxygens_on_Si": 0.19, "share_of_its_oxygens_on_Hf": 0.78}, "Th": {"effective_coordination_number": 5.65, "oxygen_bond_angstrom": 2.334, "share_of_its_oxygens_on_Si": 0.39, "share_of_its_oxygens_on_Hf": 0.56}}, "Si_O_Si_bridges": 45, "oxygens_on_one_Si": 7, "O_O_bonds": 0}, "structure_from_the_learned_potentials": {"cell_angstrom": [10.5, 10.5, 30.0], "elements": "O O Si O Si O O O O O Si Si O O O O O O O Si O O Si O O O O O Si O O O O Si O Si O Si O O Si O O O Si O O O Si O Si Si Si Si Si O O O O O O O O O Si Si Si Si O Si O Si Hf O O O Hf Hf O O O O O O Hf Hf O O O O O O O O O O O O O O O Hf Hf O O Hf Hf O O Hf Hf O O O Hf O O Hf Hf Hf O Hf O O O O O Hf O O Hf Hf O Hf O O O O Hf Hf O O Hf Hf O Th O O O O O O Ra O O Th Ra O Ra O Th Th O Ra", "tags": "00010011011110000011101100110101000001010110010010111111110011111000000011221221212122212111122122222211211112222122112211212112221121111212111211111111111111111111", "positions_angstrom": [[3.497, 2.172, 6.273], [4.709, 10.22, 8.6], [0.591, 2.062, 8.635], [7.564, 2.584, 9.59], [2.102, 1.363, 6.283], [1.678, 7.81, 5.175], [0.744, 2.008, 10.223], [2.258, 2.172, 12.678], [9.574, 1.588, 8.291], [8.729, 0.452, 10.496], [6.845, 4.031, 9.734], [7.48, 5.09, 12.4], [5.458, 3.696, 10.513], [1.025, 2.388, 5.618], [9.637, 4.157, 6.366], [4.038, 8.484, 5.827], [7.383, 0.137, 8.242], [5.687, 0.768, 6.433], [4.294, 6.153, 10.859], [4.163, 3.341, 9.54], [10.02, 6.534, 10.666], [10.448, 8.305, 8.908], [4.507, 10.319, 10.242], [7.681, 4.894, 10.789], [1.365, 6.654, 7.556], [8.922, 6.267, 7.986], [8.092, 7.784, 10.12], [2.293, 7.335, 9.746], [2.509, 8.99, 5.933], [9.502, 8.841, 12.115], [2.26, 10.498, 5.408], [2.979, 0.245, 10.651], [4.19, 7.248, 8.204], [8.236, 1.189, 9.11], [9.948, 6.637, 5.64], [6.011, 10.142, 7.574], [7.526, 5.428, 5.946], [3.588, 6.342, 9.409], [5.747, 3.474, 6.348], [4.322, 7.363, 13.126], [4.978, 2.168, 6.887], [8.296, 6.481, 12.689], [7.912, 3.722, 13.124], [4.911, 2.234, 8.53], [9.001, 5.64, 6.494], [6.663, 8.927, 12.981], [5.216, 6.1, 6.308], [1.629, 1.094, 7.831], [2.043, 1.531, 11.144], [0.963, 3.523, 7.995], [4.464, 5.871, 12.434], [9.359, 7.147, 9.256], [5.092, 8.808, 12.642], [3.36, 3.098, 13.479], [8.919, 7.426, 11.516], [3.633, 4.766, 8.881], [4.856, 2.414, 13.355], [3.047, 2.715, 10.433], [6.573, 4.87, 8.4], [2.074, 9.091, 7.486], [8.847, 0.634, 12.983], [5.638, 0.794, 10.873], [0.767, 0.231, 11.838], [4.746, 8.902, 11.037], [9.682, 10.492, 11.745], [6.244, 4.941, 6.794], [4.938, 7.596, 6.836], [1.471, 7.997, 8.481], [6.199, 8.6, 7.108], [1.042, 6.544, 5.956], [1.518, 5.007, 5.673], [0.704, 3.779, 6.392], [8.2, 1.008, 19.153], [4.284, 0.505, 20.954], [6.263, 6.541, 23.01], [9.763, 4.018, 22.82], [6.191, 4.136, 20.645], [8.012, 5.426, 23.302], [8.008, 9.305, 24.756], [6.917, 2.326, 19.972], [6.262, 4.017, 22.818], [3.034, 9.815, 15.892], [2.762, 6.54, 23.011], [6.651, 5.132, 18.954], [4.512, 5.427, 23.302], [1.011, 0.178, 23.288], [8.015, 6.866, 24.822], [4.542, 3.214, 19.753], [9.761, 1.298, 23.002], [0.882, 10.315, 21.152], [9.954, 7.408, 20.13], [8.838, 1.957, 17.472], [9.984, 3.885, 15.505], [4.51, 9.306, 24.76], [4.512, 6.865, 24.825], [7.884, 5.297, 21.17], [6.259, 9.269, 22.806], [4.51, 4.052, 24.771], [9.762, 6.544, 23.0], [4.51, 1.61, 24.816], [9.762, 9.272, 22.804], [6.263, 8.016, 24.392], [10.461, 9.474, 17.195], [4.854, 1.967, 17.286], [2.762, 9.267, 22.806], [8.301, 6.224, 19.487], [1.145, 6.49, 19.244], [4.503, 5.284, 21.157], [9.669, 10.146, 18.952], [1.011, 5.426, 23.301], [9.762, 8.014, 24.387], [1.013, 4.052, 24.773], [1.011, 1.61, 24.819], [2.408, 4.969, 18.701], [2.762, 8.015, 24.393], [2.761, 1.293, 23.0], [2.394, 8.011, 19.543], [2.985, 8.83, 17.633], [9.762, 2.76, 24.4], [6.261, 2.759, 24.398], [3.96, 10.251, 18.678], [5.163, 1.346, 19.173], [8.01, 4.052, 24.774], [7.406, 4.242, 16.062], [2.76, 4.016, 22.817], [7.003, 6.853, 16.313], [9.722, 7.659, 14.709], [4.51, 0.177, 23.286], [1.007, 6.865, 24.822], [6.261, 1.293, 23.004], [8.408, 2.695, 15.668], [2.798, 4.096, 20.555], [8.011, 1.61, 24.82], [2.409, 0.372, 20.047], [2.048, 2.286, 19.927], [7.282, 7.885, 19.328], [1.291, 5.425, 20.983], [1.01, 9.305, 24.758], [9.733, 9.273, 20.776], [8.011, 0.18, 23.287], [1.553, 10.435, 18.173], [8.634, 8.701, 16.941], [6.612, 8.465, 17.438], [2.762, 2.759, 24.396], [10.21, 10.437, 15.516], [6.821, 1.778, 12.399], [1.134, 7.812, 17.244], [3.456, 4.723, 13.044], [6.242, 9.657, 15.872], [3.092, 2.917, 15.071], [6.668, 0.018, 18.539], [4.32, 9.987, 13.439], [1.754, 8.912, 13.61], [4.692, 7.742, 17.702], [9.809, 5.721, 18.176], [4.729, 0.808, 15.364], [4.933, 8.021, 20.682], [7.074, 1.387, 14.696], [5.035, 4.993, 16.814], [5.95, 5.379, 12.824], [8.252, 9.418, 14.597], [9.078, 6.011, 15.967], [8.214, 0.042, 21.049], [1.355, 2.706, 17.077]]}, "structure_after_r2SCAN": {"cell_angstrom": [10.5, 10.5, 30.0], "elements": "O O Si O Si O O O O O Si Si O O O O O O O Si O O Si O O O O O Si O O O O Si O Si O Si O O Si O O O Si O O O Si O Si Si Si Si Si O O O O O O O O O Si Si Si Si O Si O Si Hf O O O Hf Hf O O O O O O Hf Hf O O O O O O O O O O O O O O O Hf Hf O O Hf Hf O O Hf Hf O O O Hf O O Hf Hf Hf O Hf O O O O O Hf O O Hf Hf O Hf O O O O Hf Hf O O Hf Hf O Th O O O O O O Ra O O Th Ra O Ra O Th Th O Ra", "tags": "00010011011110000011101100110101000001010110010010111111110011111000000011221221212122212111122122222211211112222122112211212112221121111212111211111111111111111111", "positions_angstrom": [[3.497, 2.172, 6.273], [4.709, 10.22, 8.6], [0.591, 2.062, 8.635], [7.561, 2.59, 9.58], [2.102, 1.363, 6.283], [1.678, 7.81, 5.175], [0.716, 2.033, 10.216], [2.185, 2.228, 12.644], [9.574, 1.588, 8.291], [8.72, 0.437, 10.471], [6.833, 4.031, 9.736], [7.43, 5.134, 12.389], [5.447, 3.691, 10.51], [1.025, 2.388, 5.618], [9.637, 4.157, 6.366], [4.038, 8.484, 5.827], [7.383, 0.137, 8.242], [5.687, 0.768, 6.433], [4.329, 6.189, 10.824], [4.146, 3.337, 9.542], [9.991, 6.53, 10.666], [10.448, 8.305, 8.908], [4.447, 10.337, 10.238], [7.652, 4.914, 10.782], [1.365, 6.654, 7.556], [8.922, 6.267, 7.986], [8.084, 7.806, 10.104], [2.288, 7.321, 9.729], [2.509, 8.99, 5.933], [9.482, 8.858, 12.104], [2.26, 10.498, 5.408], [2.909, 0.264, 10.588], [4.19, 7.248, 8.204], [8.236, 1.189, 9.11], [9.948, 6.637, 5.64], [6.011, 10.142, 7.574], [7.526, 5.428, 5.946], [3.586, 6.342, 9.404], [5.747, 3.474, 6.348], [4.167, 7.39, 13.119], [4.978, 2.168, 6.887], [8.268, 6.511, 12.674], [7.841, 3.774, 13.13], [4.911, 2.234, 8.53], [9.001, 5.64, 6.494], [6.459, 9.001, 13.033], [5.216, 6.1, 6.308], [1.629, 1.094, 7.831], [1.987, 1.527, 11.151], [0.963, 3.523, 7.995], [4.407, 5.927, 12.41], [9.352, 7.154, 9.259], [4.888, 8.867, 12.68], [3.283, 3.165, 13.426], [8.901, 7.452, 11.513], [3.632, 4.767, 8.873], [4.761, 2.454, 13.282], [3.021, 2.714, 10.414], [6.573, 4.87, 8.4], [2.074, 9.091, 7.486], [8.74, 0.652, 12.954], [5.571, 0.817, 10.869], [0.71, 0.28, 11.859], [4.652, 8.933, 11.051], [9.629, 10.507, 11.76], [6.244, 4.941, 6.794], [4.938, 7.596, 6.836], [1.471, 7.997, 8.481], [6.199, 8.6, 7.108], [1.042, 6.544, 5.956], [1.518, 5.007, 5.673], [0.704, 3.779, 6.392], [7.754, 1.188, 19.239], [3.826, 0.684, 21.08], [5.745, 6.736, 23.061], [9.245, 4.214, 22.871], [5.72, 4.309, 20.704], [7.495, 5.621, 23.353], [7.49, 9.5, 24.807], [6.462, 2.503, 20.039], [5.745, 4.212, 22.869], [2.763, 10.051, 15.994], [2.244, 6.736, 23.063], [6.214, 5.261, 19.031], [3.994, 5.622, 23.353], [0.493, 0.374, 23.339], [7.498, 7.061, 24.873], [4.093, 3.376, 19.806], [9.244, 1.493, 23.053], [0.359, 10.499, 21.213], [9.5, 7.559, 20.207], [8.447, 2.112, 17.572], [9.749, 3.994, 15.647], [3.992, 9.501, 24.811], [3.994, 7.061, 24.876], [7.397, 5.521, 21.23], [5.742, 9.464, 22.858], [3.992, 4.247, 24.822], [9.244, 6.739, 23.051], [3.992, 1.806, 24.868], [9.245, 9.467, 22.856], [5.745, 8.211, 24.444], [10.084, 9.705, 17.295], [4.395, 2.062, 17.34], [2.244, 9.462, 22.857], [7.834, 6.39, 19.52], [0.686, 6.648, 19.325], [4.017, 5.451, 21.206], [9.212, 10.308, 19.038], [0.493, 5.622, 23.352], [9.245, 8.209, 24.438], [0.495, 4.248, 24.824], [0.494, 1.805, 24.87], [1.953, 5.129, 18.76], [2.244, 8.21, 24.444], [2.243, 1.488, 23.052], [1.934, 8.183, 19.591], [2.602, 9.013, 17.729], [9.244, 2.955, 24.451], [5.744, 2.954, 24.45], [3.518, 10.397, 18.843], [4.716, 1.502, 19.247], [7.493, 4.247, 24.826], [7.116, 4.31, 15.988], [2.242, 4.212, 22.868], [6.782, 6.881, 16.735], [9.385, 7.797, 14.802], [3.992, 0.372, 23.337], [0.489, 7.06, 24.873], [5.744, 1.489, 23.055], [8.192, 2.778, 15.732], [2.338, 4.27, 20.589], [7.494, 1.805, 24.872], [1.954, 0.528, 20.187], [1.617, 2.44, 20.011], [6.875, 8.093, 19.455], [0.816, 5.596, 21.043], [0.493, 9.5, 24.81], [9.221, 9.425, 20.836], [7.494, 0.375, 23.338], [1.142, 10.649, 18.277], [8.243, 8.989, 16.97], [6.251, 8.627, 17.546], [2.244, 2.954, 24.447], [9.9, 10.698, 15.624], [6.729, 1.836, 12.394], [0.768, 8.054, 17.22], [3.391, 4.763, 12.946], [5.907, 9.7, 15.857], [2.996, 3.02, 15.008], [6.235, 0.207, 18.559], [4.055, 10.005, 13.47], [1.495, 8.999, 13.881], [4.308, 7.957, 17.74], [9.404, 5.891, 18.247], [4.484, 0.903, 15.38], [4.446, 8.213, 20.782], [6.923, 1.421, 14.697], [4.702, 5.045, 16.938], [5.907, 5.474, 12.796], [7.981, 9.577, 14.681], [8.766, 6.069, 16.041], [7.723, 0.224, 21.114], [1.209, 2.75, 17.119]]}, "run_times": ["melt and quench of 2 cells with the learned potential PET-MAD, 64 runs (164 atoms): 2,146 to 8,077 s each on 4 vCPUs (AMD EPYC, Intel Xeon).", "r²SCAN relaxation, 128 runs (164 atoms): 296 to 2,464 s each on 16 vCPUs (AMD EPYC, Intel Xeon).", "HSE06 single point, 4 runs (164 atoms): 992 to 1,272 s each on 16 vCPUs (Intel Xeon)."]}